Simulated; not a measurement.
{"film": "amorphous InGaZnO₄", "defect": "one added F", "series": "Added F atoms in amorphous InGaZnO₄, from site to site", "method": "Plane-wave PAW DFT in our DFT code, at the one k-point (¼, ¼, ¼) and at the film's own fixed lattice. r²SCAN found the structures, with the middle of a smooth cutoff at 330 eV in the searches and then at 540 eV. HSE06, DD-PBE0 and HISS are single points at those structures, at 510 eV. DD-PBE0 has 1/ε∞ = 0.276 of exact exchange, by the film's calculated ε∞, and HISS is a double range-separated hybrid. An even number of electrons was relaxed without spin, and then tested for a lower magnetic state in r²SCAN, but not in the hybrids. \"HSE06, relaxed\" is no single point, but has each structure converged again in HSE06. At each charge DFT relaxed starting structures about the site. Where a first round of those gave a form of the wanted sort, with an even number of electrons, a learned potential proposed more. The lowest form of that sort was taken, which needn't be the lowest in the cell. Where hops were searched, it then settled, step by step, into any lower minimum that it reaches with its charge kept, either over less than 0.2 eV or, if that minimum is no hop away, by a way no higher than its lowest hop. The film wasn't annealed about it. Only the ion F⁻ was searched, between the film's atoms or in the place of an O that it pushes out. The first starts lay within about 3.5 Å of the chosen O, and were followed wherever they relaxed to. A formation energy has the Fermi level at the same method's conduction edge, counts F from ½F₂ at rest, and has Kumagai and Oba's correction for a charge's images. The edges are from a 2×2×2 mesh through Γ. Electrons that spread over more than a quarter of the atoms are the band's, and give no value. Atoms' charges and spins, lengths and harmonic wavenumbers are r²SCAN's, the last with all but the defect's own atoms held. A free energy adds the ideal gases, those atoms' modes and an O₂'s spin states, less the chosen O's three modes for each O of the film that those atoms include or replace, and no other change in the film's vibrations or edges. To see whether the glass itself had relaxed, each of r²SCAN's forms was undone and relaxed, which can miss a gain. A form one hop away wasn't, and may include one. It's the end of a hop that was recorded, and others may end lower. In, Ga and Zn count as bonded to O, F or N within 2.65, 2.35 and 2.5 Å, and to Cl within 0.35 more. Two anions are bonded within 2.1 Å, or 2.3 with Cl. A metal's count of O leaves out an added O₂. Its bond to O is broken or made if it passes that length by 0.15 Å on both sides. Coordinates are in Å from the middle of the defect's anions, or from the O that has most of a lone hole, as are a form's distances to the chosen site and to other forms. The film's change leaves out any atom that is added or taken out, with its bonds.", "film's_making": "The film is modelled by 8 cubic, periodic and stoichiometric cells of 168 atoms, with no surface and no hydrogen of their own. A learned potential cooled each from a melt, at 10 K/ps from 1,900 to 700 K, at no pressure. r²SCAN relaxed the cells to zero pressure, though a cube keeps a shear stress of about 1 GPa, and aged them: it put a vacancy (neutral, and +2) or a proton at each O, or a hydride beside each metal atom, relaxed, undid that and relaxed again, and kept any form that was over 0.04 eV lower with no O–O or metal–metal bond. A wider search can still find lower ones. A sputtered or ALD film isn't made so, and its structure may differ.", "known_errors": "At 30 sites of ten such defects in three compositions, r²SCAN's search was repeated with up to twice the starts and other random shakes. Of their 55 forms, 51 kept their energy within 0.05 eV. The other four differed by 0.3 to 0.5 eV (20 to 35% of r²SCAN's mean gap), two each way, so a search can miss a lower form. In cells four times as large, relaxed again in r²SCAN at the lower cutoff and with no new search, 55 formation energies moved by 0.13 eV, and 39 levels by 0.12 (root mean squares; both about 9% of that gap). Those of charged added O, of two holes and of two trapped electrons moved by up to 0.5. At the same structures, 16 r²SCAN levels differed in VASP by 0.04 eV, and 47 formation energies by 0.08 (root mean squares; 3 and 6% of that gap).", "lab_check": "No energy or level of this defect in an amorphous film was compared with a measurement, so those and their trends with composition are unchecked. In crystals, the enthalpies of making ZnF₂ and GaF₃ from their metals' oxides and F₂, with O₂ given off, were compared with measured ones, at 298 K and with r²SCAN's harmonic modes. HSE06's were 2.5% off (0.05 eV for each F; a root mean square), within our bar of 0.2 eV, r²SCAN's and DD-PBE0's 3%, and HISS's 6%. HSE06's gap of amorphous InGaZnO₄ is 21% under measured ones, and DD-PBE0's and HISS's are 8 to 9% over.", "cell": {"atoms": "In24 Ga24 Zn24 O96", "side_Å": 12.85, "film's_density_g/cm³": 5.84}, "site": "cell 7, site 114, an O that was chosen at random, apart from its cell's others", "cell's_gap_eV": {"r²SCAN": 1.25, "HSE06": 2.35, "DD-PBE0": 3.3, "HISS": 3.25, "HSE06, relaxed": 2.42}, "calculated_static_permittivity_in_the_correction": 13.1, "charges": [{"charge": "−1", "starting_structures": "54", "it_is": "a fluoride ion", "its_anions": [{"atom": "F", "its_metals_(and_how_many_O_each_has)": "Zn at 1.96 Å (3 O), Ga at 2.00 Å (5 O)", "Bader_charge_e": -0.8}], "from_the_chosen_site_Å": 7.13, "film's_change": {"furthest_move": "O by 0.98 Å", "move_over_0.5_Å": "1 O", "bonds_broken": "1 Zn–O", "bonds_made": "1 Zn–O"}, "atoms_within_3.5_Å_xyz": "F 0.00 0.00 0.00; Zn 0.69 -0.23 -1.82; Ga 0.46 -1.36 1.40; Ga 0.93 1.89 1.45; O -0.84 -2.44 0.25; O 1.26 2.26 -0.30; O 1.24 0.24 2.32; O -1.26 -0.82 2.24; O 2.03 -1.97 0.54; In -2.60 -1.39 0.57; O -0.65 0.58 -2.90; O -3.03 0.60 -0.03; O 2.58 -0.04 -1.88; In -2.34 1.31 -1.86; O -0.72 2.53 2.08; O 0.48 -2.05 -2.63", "its_own_atoms'_wavenumbers_cm⁻¹": [410, 292, 215], "formation_energy_eV": {"r²SCAN": -3.31, "HSE06": -3.31, "DD-PBE0": -3.77, "HISS": -4.0, "HSE06, relaxed": -3.34}, "of_which_the_images'_correction_in_r²SCAN_eV": 0.12, "to_add_for_a_free_energy_eV": {"against": "1 bar of F₂", "100 °C": 0.33, "250 °C": 0.46}}], "note_on_the_runs": "A run of rough relaxations has up to four, with the time of all and the steps of the longest.", "run_times": ["rough r²SCAN relaxations of a search, in our DFT code, 16 runs (168 to 169 atoms): 153 to 864 s each on 4 vCPUs (AMD EPYC, Intel Xeon).", "relaxations with a learned potential, and not DFT (169 atoms): 7 s on one shared H100.", "r²SCAN relaxation and single point, in our DFT code (169 atoms): 149 s on 8 vCPUs (AMD EPYC).", "single points in HSE06, DD-PBE0, HISS, with the search for lower states, in our DFT code (169 atoms): 42 s on one H100.", "HSE06 relaxation and single point, in our DFT code (169 atoms): 34 s on one H100.", "r²SCAN force constants by finite differences, in our DFT code, 2 runs (168 to 169 atoms): 147 to 245 s each on 8 vCPUs (AMD EPYC).", "the molecule F₂ in each method, with its modes, in our DFT code (2 atoms): 120 s on 8 vCPUs (AMD EPYC).", "rough r²SCAN relaxations of a search, in our DFT code (168 atoms): 43 s on 8 vCPUs (AMD EPYC).", "r²SCAN relaxation and single point, in our DFT code (168 atoms): 13 s on one H200.", "single points in HSE06, DD-PBE0, HISS, with the search for lower states, in our DFT code (168 atoms): 38 s on one H200.", "HSE06 relaxation and single point, in our DFT code (168 atoms): 26 s on one H200.", "single points in r²SCAN, HSE06, DD-PBE0, HISS, with the search for lower states, in our DFT code (168 atoms): 134 s on one H200.", "single points in HSE06, with the search for lower states, in our DFT code (168 atoms): 43 s on one H200."]}